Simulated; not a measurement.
{"formula": "CsUTeO6", "space_group": "Imma", "property": "electric field gradients and quadrupole couplings", "method": {"name": "r²SCAN", "program": "dft", "known_error": "In our tests on 74 crystals, none a known magnet or with a U, 83 quadrupole couplings lay typically 10% from the measured ones, but small ones can be far off, and in four salts with nearly degenerate d orbitals Fe's Mössbauer splittings were mostly 1.6 to 3 times too large."}, "notes": ["The gradients are for atoms at rest. Vzz is the tensor's principal value of largest size. A coupling is the size of eQVzz/h, for the isotope's tabulated quadrupole moment Q (Stone, IAEA, INDC(NDS)-0833, 2021). A site's number counts its element's sites in the structure's order.", "Spin–orbit coupling is left out, which can move the gradients at and beside U and Te. In our tests it moved some heavy elements' by next to nothing, and Bi's in Bi₂Se₃ by over half.", "The gradients are those of the magnetic state, whose order, uneven filling of the orbitals or slight distortion can give a site a gradient or an asymmetry that the structure's symmetry forbids. Where it makes a site's atoms differ, the largest is given. An NQR line leaves out the hyperfine field of that order, which would split it.", "The remaining notes are on the crystal's structure and ground state.", "A partly filled 5f shell has several states in r²SCAN, and a calculation can end in one that is up to 0.1 eV per atom above the lowest, with another gap and another ranking of the magnetic orders.", "The ground state's moments on uranium are the spins alone, without the orbital moments that spin–orbit coupling brings. The real moments on uranium, and their order, may be quite different, or they may vanish.", "r²SCAN puts the filled 5f levels of uranium too high and the empty ones too low, so the real gap may be much wider than r²SCAN's, as it was by 1.5 to 2 eV in our tests of three dioxides.", "With spin–orbit coupling a gap in r²SCAN is usually too narrow, so it needn't be nearer the real one than the gap without.", "r²SCAN can choose the wrong magnetic order, or give one to a crystal that really has none."], "caution": "Some of these results are doubtful; see the notes after them.", "values": {"sites": {"Cs": {"Vzz_1e21_V_per_m2": 1.56, "asymmetry": 0.49, "isotope": "133Cs", "quadrupole_coupling_size_MHz": 0.13, "highest_NQR_line_MHz": 0.027}, "U": {"Vzz_1e21_V_per_m2": null}, "Te": {"Vzz_1e21_V_per_m2": 11.3, "asymmetry": 0.13}, "O1": {"Vzz_1e21_V_per_m2": 14.3, "asymmetry": 0.54, "Vzz_axis": "along a", "isotope": "17O", "quadrupole_coupling_size_MHz": 8.84, "highest_NQR_line_MHz": 2.52}, "O2": {"Vzz_1e21_V_per_m2": 1.08, "asymmetry": 0.19, "Vzz_axis": "along b", "isotope": "17O", "quadrupole_coupling_size_MHz": 0.669, "highest_NQR_line_MHz": 0.199}, "O3": {"Vzz_1e21_V_per_m2": 11.5, "asymmetry": 0.12, "Vzz_axis": "towards a neighbouring Te", "isotope": "17O", "quadrupole_coupling_size_MHz": 7.09, "highest_NQR_line_MHz": 2.12}}}, "structure": {"cell": {"a": 7.366, "b": 7.84, "c": 10.871}, "sites": [["Cs", "4e", 0, 0.25, 0.6167], ["U", "4a", 0, 0, 0], ["Te", "4c", 0.25, 0.25, 0.25], ["O", "4e", 0, 0.25, 0.3098], ["O", "4e", 0, 0.25, 0.9282], ["O", "16j", 0.2035, 0.0764, 0.1309]], "relaxed_in": "r²SCAN", "starting_structure": "a calculated one from the Alexandria database"}, "ground_state": {"method": "r²SCAN", "program": "dft", "energy_above_hull_meV_per_atom": 0, "magnetic_order": "antiferromagnetic"}, "notes_on_the_results": {"notes": ["In 10²¹ V/m², Vzz comes out as +27.1 (asymmetry 0.92) at U. That isn't given as a value, since the f shell may be partly filled, and this calculation can't be relied on for which of its orbitals are filled.", "By Löwdin's projections, O1's p orbital along the axis of Vzz holds 1.45 electrons, and the two across it 1.82 each on average; O2's p orbital along the axis of Vzz holds 1.51 electrons, and the two across it 1.61 each on average; O3's p orbital along the axis of Vzz holds 1.45 electrons, and the two across it 1.74 each on average. These counts move charge from anions to cations, so they compare only between sites with like neighbours, and to about 0.03 electron. In our tests such counts followed large changes of a gradient, but not always those of about 10%.", "Where the asymmetry is near 1, Vzz's sign and axis say little."]}, "run_times": {"this_property": ["r²SCAN single point with electric field gradients (18 atoms, 5×5×5 k-mesh, spin-polarised): 85 s on 16 vCPUs (Intel Xeon).", "r²SCAN single point (18 atoms, 5×5×5 k-mesh, spin-polarised): 71 s on 16 vCPUs (Intel Xeon).", "Together these used 42 vCPU-minutes."]}}